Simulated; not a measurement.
{"formula": "In2TiO5", "space_group": "Pnma", "property": "Seebeck coefficient against doping and temperature", "of": {"carriers": "electrons"}, "method": {"name": "Boltzmann equation at a constant relaxation time, on HSE06's bands with spin–orbit coupling, as our own script fitted them to its levels and r²SCAN's", "program": "The DFT code and BoltzTraP2 26.3.1", "known_error": "In our only tests with gaps over 1 eV in r²SCAN, on three oxides and TiCoSb, whose gaps reach 2.2 eV, it fell short of all 14 measured coefficients, typically by a third. Our checks add no k-points between the lines that a note describes, so a value can occasionally be off by several times what they show, above all where many bands cross near an edge, as in a supercell."}, "notes": ["Each mass is that of one parabolic band with as many electrons and the same conductivity or Seebeck coefficient.", "The values without an axis are for grains of all orientations side by side.", "While one sign of carrier conducts, the coefficient depends on how the relaxation time changes with energy, and not on its length. The second set of values has scattering in proportion to the density of states, which in doped crystals missed measurements by more, nearly always falling short, and sometimes had the wrong sign.", "The highest power factor is sought among the dopings of 10¹⁷ to 10²¹ per cm³ that give the coefficient the carriers' own sign, and leave the Fermi level within 0.5 eV of the gap.", "Doping only moves the Fermi level in the static crystal's bands, which is crude at 10²¹ per cm³. Phonon drag and polarons are left out, and whether the crystal can be so doped or so heated isn't calculated.", "The remaining notes are on the crystal's structure and ground state.", "The gap in r²SCAN is typically 20 to 30% too narrow, by our tests."], "caution": "Some of these results are doubtful; see the notes after them.", "structure": {"cell": {"a": 7.277, "b": 3.5, "c": 14.955}, "sites": [["In", "4c", 0.0999, 0.25, 0.0835], ["In", "4c", 0.1725, 0.25, 0.7395], ["Ti", "4c", 0.1088, 0.25, 0.4222], ["O", "4c", 0.2411, 0.25, 0.3195], ["O", "4c", 0.3464, 0.25, 0.4957], ["O", "4c", 0.3714, 0.25, 0.1487], ["O", "4c", 0.4264, 0.25, 0.9545], ["O", "4c", 0.4391, 0.25, 0.6756]], "relaxed_in": "r²SCAN", "starting_structure": "a calculated one from the Materials Project"}, "values": {"net_doping_per_cm3": [1e+18, 1e+19, 1e+20, 1e+21], "seebeck_coefficient_microvolt_per_K": {"300 K": [-346, -162, -46, null], "600 K": [-437, -244, -88, null], "900 K": [-491, -296, -124, null]}, "seebeck_coefficient_with_scattering_by_density_of_states_microvolt_per_K": {"300 K": [-302, -124, -27, null], "600 K": [-388, -198, -55, null], "900 K": [-440, -246, -81, null]}, "seebeck_coefficient_by_axis_microvolt_per_K": {"a": {"300 K": [-346, -162, -46, null], "600 K": [-436, -244, -87, null], "900 K": [-490, -295, -122, null]}, "b": {"300 K": [-347, -163, -47, null], "600 K": [-438, -245, -88, null], "900 K": [-492, -297, -124, null]}, "c": {"300 K": [-346, -162, -46, null], "600 K": [-437, -244, -89, null], "900 K": [-492, -296, -124, null]}}, "conductivity_over_relaxation_time_1e18_per_ohm_m_s": {"300 K": [0.087, 0.86, 7.9, null], "600 K": [0.084, 0.83, 7.7, null], "900 K": [0.081, 0.8, 7.6, null]}, "conductivity_over_relaxation_time_by_axis_1e18_per_ohm_m_s": {"a": {"300 K": [0.094, 0.93, 8.5, null], "600 K": [0.09, 0.89, 8.3, null], "900 K": [0.087, 0.86, 8.0, null]}, "b": {"300 K": [0.088, 0.87, 8.1, null], "600 K": [0.085, 0.84, 7.9, null], "900 K": [0.082, 0.82, 7.7, null]}, "c": {"300 K": [0.079, 0.78, 7.1, null], "600 K": [0.076, 0.75, 7.0, null], "900 K": [0.073, 0.73, 6.9, null]}}, "fermi_level_above_the_conduction_band_bottom_eV": {"300 K": [-0.04, 0.04, 0.23, null], "600 K": [-0.13, 0.0, 0.22, null], "900 K": [-0.25, -0.06, 0.2, null]}, "conductivity_mass_in_electron_masses": {"300 K": [0.32, 0.33, 0.36, null], "600 K": [0.34, 0.34, 0.36, null], "900 K": [0.35, 0.35, 0.37, null]}, "seebeck_mass_in_electron_masses": {"300 K": [0.32, 0.32, 0.33, null], "600 K": [0.32, 0.32, 0.33, null], "900 K": [0.33, 0.33, 0.34, null]}, "highest_power_factor_over_relaxation_time_1e10_W_per_m_K2_s": {"300 K": 2.3, "600 K": 6.5, "900 K": 12}, "doping_at_that_power_factor_per_cm3": {"300 K": 2e+19, "600 K": 5e+19, "900 K": 8e+19}, "seebeck_coefficient_at_that_power_factor_microvolt_per_K": {"300 K": -134, "600 K": -132, "900 K": -136}, "gap_of_these_bands_eV": 3.69}, "ground_state": {"method": "r²SCAN", "program": "dft", "energy_above_hull_meV_per_atom": 0, "magnetic_order": "none"}, "notes_on_the_results": {"notes": ["The bands are r²SCAN's, corrected by a fit to HSE06's own levels at 38 k-points. Near the edges the fit misses a point that is left out of it by about 3 meV, on average.", "The bands have a gap of 3.69 eV, against a gap of 2.75 eV in r²SCAN with spin–orbit coupling.", "The sums count the calculated bands' states within 1.2 eV of the band edges, with BoltzTraP2's limit on the Fermi function's argument (fd._FD_XMAX) set to 60. For the second set, our script finds the mean squared velocity at each energy in bins of 0.005 meV, on up to eight randomly shifted k-meshes.", "BoltzTraP2 interpolated the bands from 531 k-points that symmetry leaves distinct, and misses further points near the edges by about 3 meV. The crystal's lattice planes lie up to 15.0 Å apart, so each k-point near a band edge was put on a line of 16 across the zone, at right angles to those planes. As a check, the sums were repeated with lines of half as many, and with a Fourier series that is smoother from one line to the next, each time with other random shifts. That changes the given tables of Seebeck coefficients and conductivities by 3% or less, with a coefficient's size taken as at least 86 μV/K and at most 500.", "A null Seebeck coefficient at one doping is where the Fermi level would lie over 0.5 eV beyond the gap, which wasn't calculated."]}, "run_times": {"this_property": ["r²SCAN+SOC single point with band energies, 14 runs (32 atoms, 30 k-points): from 22 s (bands at 8 k-points) to 5.7 min (bands at 52 k-points) on 16 vCPUs, summing to 28 min.", "Gaussian-process model of a hybrid's correction to the bands, 3 runs: 1 to 2 s each on 4 vCPUs (Intel Xeon), summing to 4 s.", "HSE06+SOC single point with band energies, 5 runs (32 atoms, 18 k-points, bands at 6 k-points, light settings): 2.2 to 3.7 min each on 32 vCPUs (AMD EPYC), summing to 14 min.", "BoltzTraP2, band interpolation and Boltzmann transport, 3 runs (32 atoms, 24 bands): from 33 s to 39 s (both of those: 531 irreducible k-points) on 4 vCPUs (AMD EPYC), summing to 1.8 min.", "Together these used 15 vCPU-hours."]}}